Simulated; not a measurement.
{"formula": "LaCoZr2N4", "space_group": "Cmcm", "property": "Bader charges", "method": {"name": "r²SCAN, with Bader's analysis of the density", "program": "our DFT code", "known_error": "In our tests on over 100 crystals, our DFT code's and VASP's mean charges of an element differed by 0.01 e in the median, and by about 0.3 e at most, in perchlorates, where our DFT code's match a calculation with all the electrons."}, "notes": ["Sites are numbered by element in the order of the structure's list, and are given only where an element's atoms differ by 0.05 e or more.", "A range is over the atoms of one site, which the magnetic order or its distortion makes unlike.", "A Bader charge is not an oxidation state: in a salt it's usually smaller, and in an alloy it also counts how the atoms share the space.", "Our own script averages the atoms' charges, and gives any maximum of the density on a bond between two like atoms of a non-metal or metalloid to those atoms.", "Electrons between the atoms, as in an electride, count as an atom's unless the density has a maximum there.", "The remaining notes are on the crystal's structure and ground state.", "r²SCAN can give a metal moments that are too large, or that the real one lacks, and can choose the wrong order."], "caution": "The crystal's structure or ground state is in some doubt; see the notes after the results.", "structure": {"cell": {"a": 3.31, "b": 11.122, "c": 11.135}, "sites": [["La", "4c", 0, 0.0996, 0.25], ["Co", "4c", 0, 0.8376, 0.25], ["Zr", "8f", 0, 0.3667, 0.0528], ["N", "4a", 0, 0, 0], ["N", "4c", 0, 0.4346, 0.25], ["N", "8f", 0, 0.2653, 0.6109]], "relaxed_in": "r²SCAN", "starting_structure": "a calculated one from the Alexandria database"}, "values": {"mean_charges_e": {"La": 1.8, "Co": 0.71, "Zr": 2.22, "N": -1.74}, "charges_of_unlike_sites_e": {"Co": {"from": 0.68, "to": 0.75}, "N1": -1.83, "N2": -1.65, "N3": -1.73}, "mean_basin_volumes_Å3": {"La": 18.1, "Co": 9.6, "Zr": 11.1, "N": 13.1}}, "ground_state": {"method": "r²SCAN", "program": "our DFT code", "energy_above_hull_meV_per_atom": 0, "magnetic_order": "antiferromagnetic"}, "notes_on_the_results": {"notes": ["The remaining notes are on the crystal's structure and ground state.", "A non-collinear magnetic order, of which none was calculated, is likely to be lower.", "In its magnetic order, a distortion shifts atoms by up to 0.02 Å, which is averaged out in the structure that is given.", "The ground state's bands, in r²SCAN, touch or overlap only slightly, and that functional can close a real gap."]}, "run_times": {"this_property": ["Our DFT code, r²SCAN single point with Bader charges (64 atoms, 144 k-points, spin-polarised): 28 min on 16 vCPUs (AMD EPYC)."]}}